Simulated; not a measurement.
{"formula": "La6IrAg2", "space_group": "P2_1/c", "property": "Mössbauer parameters", "of": {"nucleus": "193Ir"}, "method": {"name": "r²SCAN", "program": "dft", "known_error": "These runs use the DFT code's usual PAW data, as the ground state did."}, "notes": ["The hyperfine field rests on the calculated magnetic order, leaves out its orbital and dipolar parts, which can be as large, and isn't given as a value. It has hardly been tested at this nucleus, and may be several times off.", "Spin–orbit coupling is left out, which can move the gradients at and beside Ir. In our tests it moved some heavy elements' by next to nothing, and Bi's in Bi₂Se₃ by over half.", "The gradients are those of the magnetic state, whose order, uneven filling of the orbitals or slight distortion can give a site a gradient or an asymmetry that the structure's symmetry forbids."], "caution": "The crystal's structure or ground state is in some doubt; see the notes after the results.", "structure": {"cell": {"a": 7.079, "b": 7.767, "c": 12.645, "beta": 121.09}, "sites": [["La", "4e", 0.1161, 0.0287, 0.2536], ["La", "4e", 0.2342, 0.6826, 0.0585], ["La", "4e", 0.3793, 0.1926, 0.0604], ["Ir", "2a", 0, 0, 0], ["Ag", "4e", 0.3229, 0.1032, 0.7651]], "relaxed_in": "r²SCAN", "starting_structure": "a calculated one from the Alexandria database"}, "values": {"sites": {"Ir": {"isomer_shift_mm_per_s": 3.97, "quadrupole_splitting_mm_per_s": -1.62, "Vzz_1e21_V_per_m2": -9.65, "asymmetry": 0.76, "Vzz_axis": "at 89° to its shortest bond (to La)", "contact_hyperfine_field_T": null}}}, "ground_state": {"method": "r²SCAN", "program": "dft", "energy_above_hull_meV_per_atom": 56, "magnetic_order": "ferromagnetic", "kind_of_order_is_decided_in_this_method": false}, "notes_on_the_results": {"notes": ["The parameters are for atoms at rest. Velocities are for the γ ray of 73 keV. The splitting has the sign of eQVzz, for the ground level's tabulated quadrupole moment Q of +751 mb (Stone, IAEA, INDC(NDS)-0833, 2021).", "At Ir the calculation gives a contact hyperfine field of +4.2 T, counted as positive along the crystal's net spin moment.", "By Löwdin's projections in the DFT code, Ir's d orbitals hold 8.04 electrons, and dxy + dx²−y² − (dxz + dyz)/2 − dz² is −0.01, with z along the axis of Vzz. These counts move charge from anions to cations, so they compare only between sites with like neighbours, and to about 0.03 electron. A positive imbalance makes Vzz more positive, but uneven p orbitals, which aren't counted, often outweigh it.", "The isomer shift is against Ir metal, from the density at the nucleus by a straight line that is fitted to the measured shifts of 7 sites. So few sites make the known error itself unsure, and five of them are complex ions, which we calculated in salts of our own choice.", "The remaining notes are on the crystal's structure and ground state.", "The magnetic order is undecided, since the lowest states are too close to rank with confidence. DFT often gives a metal weak moments that the real one lacks, so this one's may not be real."]}, "run_times": {"this_property": ["r²SCAN single point with electric field gradients (18 atoms, 336 k-points, spin-polarised): 8.9 min on 16 vCPUs (Intel Xeon).", "r²SCAN single point with electric field gradients on a coarser k-mesh as a check (18 atoms, 168 k-points, spin-polarised): 9.5 min on 16 vCPUs (Intel Xeon).", "r²SCAN single point (18 atoms, 168 k-points, spin-polarised): 3.4 min on 16 vCPUs (Intel Xeon).", "Together these used 5.8 vCPU-hours."]}}